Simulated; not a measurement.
{"step": "Mo(N(CH3)2)4* + H* → Mo(N(CH3)2)3* + HN(CH3)2*", "covered_by": "H*, 20 in the cell, or 11.4 a nm²", "face": "Mo(110)", "about": "Part of a network of reactions for the thermal atomic layer deposition of Mo on itself. The slab was cut from the crystal at rev-vdW-DF2's lattice (a = 3.149 Å), and is 6.7 Å thick, with its lowest 50% of atoms held. In rev-vdW-DF2's tests of this slab with Cl, CO and an adatom, a finer k-mesh than the energies' moved an energy of adsorption by up to 0.03 eV (1.5%), a wider cell (where the site was the same) by 0.02 eV (0.8%), and more held layers by 0.02 eV (0.9%), where the percentages are of those energies' mean size. ", "method": "Plane-wave PAW DFT in our DFT code. rev-vdW-DF2 made the structures and vibrations, from starts that learned potentials proposed, and r²SCAN+rVV10, optB88-vdW and RPBE are single points on those structures. optB88-vdW is close kin to rev-vdW-DF2, so their agreement shows little. RPBE has no dispersion, so it binds large fragments too weakly, to the slab and to each other. A star marks what is adsorbed. Energies are electronic, with no zero-point energy unless they say so. PET-MAD ran with D3 dispersion. The slab is Mo100, with its lowest 50 atoms held, in a cell of 1.75 nm² by 25 Å, with a dipole correction. Its k-mesh is 2×2 shifted for structures and 3×3 for energies, which are extrapolated from a Gaussian smearing of 0.2 eV. Each energy had a search for lower electronic states. rev-vdW-DF2's also tested for a magnet, and the other methods have spin only where it found one. In a bond or a structure the slab's atoms are marked (s) and the layer's (l), and z is from the slab's highest atom under the layer alone. Atoms count as bonded within 1.22 times the sum of their covalent radii plus 0.1 Å, and hollows of different stacking aren't told apart. Wavenumbers are with the slab held still, so by the reduced mass the stretch of a bond to one of its atoms is too low, by up to about half where that atom is much the lighter. The layer is held still too, so the stretch of a heavy atom's bond to one of its light atoms can be several times too low. The layer's copies are spectators, and whatever the equation names is added to them. Every structure has that same count, which stay whole on the slab but are arranged anew, and its energy is taken against the layer alone, as its own search arranged it, which needn't be the lowest way. What is added can squeeze the spectators into the rest of a small cell, which can cost more than on a wide face at this coverage. Only a metal atom that is added, bare or in a complex, may bond to spectators, and not if one of its ligands is their like. Any other bond to one counts as another species, and so as another step. Whether such a layer would form, or last at a process's temperature, isn't tested here. Each reactant and product is at its lowest found, in a cell of its own with the whole layer. But Mo(N(CH3)2)4* was sought by landing the free molecule, so a lower form may lie behind a barrier. A path may pass through such a form, and the values still count from the given one.", "the_layer_alone_in_rev-vdW-DF2": {"copies_by_their_bonds": {"H to 3 Mo": 20}}, "search": "The learned potential PET-MAD began 18 scans and 40 guesses with the bonds half made, tried tops in 64 further arrangements of the spectators, and refined the lowest. DFT tried 2 of its lowest paths, and a lower one may exist. Moves between sites, of the spectators too, are taken to be faster than the step.", "known_errors": ["Against 15 barriers of small molecules on Ru, Rh, Ir and NiAl, derived from measurements (three are those of functionals that match molecular beams, one of them RPBE), the mean absolute error was 0.41 eV (46% of the mean size) in rev-vdW-DF2, 0.50 (55%) in r²SCAN+rVV10, 0.35 (39%) in optB88-vdW and 0.16 (18%) in RPBE. On average rev-vdW-DF2 put the 7 from the gas 0.56 eV (77%) too low, the 5 splittings on the surface 0.29 eV (31%) too low and the 3 recombinations 0.28 eV (22%) too high. In rev-vdW-DF2, 29 differences between them of over 0.2 eV (0.87 on average) were 58% off, and 86% had the right sign. So rev-vdW-DF2 missed our pass mark (0.2 eV and 25%, with differences under 50% off and 85% right in sign). RPBE met it. Trends between faces are barely tested. No measured case had a halogen, a precursor or a large ligand, or was on Mo or a silicide.", "In all 26 whole reactions that were checked against tabulated enthalpies (of metal halides, carbonyls and RuO₄), all four methods put the way from the gaseous precursor to the film too far uphill, by a mean 1.6 to 1.9 eV a molecule (47% to 57% of the mean size). Their spread doesn't show this error, and how it's shared among the steps is unknown.", "That check is of clean faces. Among spectators only two values were checked, water's binding among O on Ru and CO's barrier to burning among O on Rh (with 0.44 of a layer, against the measured 0.5), and the mean absolute error was 0.18 eV (20% of the mean size) in rev-vdW-DF2, 0.33 (37%) in r²SCAN+rVV10, 0.18 (21%) in optB88-vdW and 0.27 (30%) in RPBE. These are too few for a pass.", "A lower arrangement may exist. A fragment that is no step's reactant has seldom had such a start.", "Of 161 random states and tops on covered faces, a search twice as long from another seed found one lower by over 0.1 eV for 29 (18%), by 1.12 eV at most, and only a higher one for 25. It found one for 1 of the 2 that had none.", "In 14 random cases with no spin in the narrower cells, VASP's r²SCAN+rVV10 gave the saddles' heights over their two ends within 0.008 eV of this program's on average (1.0% of their mean size), and 0.04 eV at worst."], "outcome": "The top is a saddle that was converged on DFT's forces, with a negative curvature along its mode. DFT relaxations from its two sides gave the structures before and after it. Those could stop at 0.05 eV/Å, so either may be a shelf and no true minimum.", "top_above_the_reactants_eV": {"covered": {"rev-vdW-DF2": 1.39, "r²SCAN+rVV10": 1.52, "optB88-vdW": 1.44, "RPBE": 1.66, "range": "0.27 eV, 18% of their mean size (0.13 eV without RPBE)"}, "clean": {"rev-vdW-DF2": 1.39, "r²SCAN+rVV10": 1.47, "optB88-vdW": 1.42, "RPBE": 1.33}}, "rise_of_the_top_from_the_clean_face_eV": {"rev-vdW-DF2": 1.08, "r²SCAN+rVV10": 1.13, "optB88-vdW": 1.03, "RPBE": 1.23, "range": "0.20 eV, 18% of their mean size (0.10 eV without RPBE)", "signs": "agree"}, "rates": {"about": "By transition-state theory, at kT/h over the highest in free energy of the top and the two sides, with no tunnelling, diffusion or count of equivalent paths. Where two fragments meet, a constant is per site, and is to be multiplied by both coverages. The adsorbate's atoms vibrate harmonically on a rigid slab, with imaginary modes and those under 50 cm⁻¹ raised to that, which understates the entropy of what is loosely bound. They leave out the layer's own vibrations and the entropy of its arrangements. The products apart have no energy here, so no rise to them is counted.", "°C": [200, 300, 400], "forward": {"rev-vdW-DF2_zero_point_change_to_the_top_eV": -0.04, "rev-vdW-DF2_prefactor_over_the_top_at_300_°C_per_s": "3.7e+12", "log10_rate_constant_per_s": {"rev-vdW-DF2": [-1.9, 0.7, 2.5], "r²SCAN+rVV10": [-3.2, -0.4, 1.5], "optB88-vdW": [-2.3, 0.3, 2.2], "RPBE": [-4.7, -1.7, 0.5], "range": [2.8, 2.4, 2.0], "range_without_RPBE": [1.3, 1.1, 1.0]}}}, "in_rev-vdW-DF2": {"apart": {"Mo(N(CH3)2)4*": "Mo to 3 Mo; N to 1 Mo (×3)", "H*": "H to 3 Mo"}, "along_the_path": {"before": {"eV_against_the_top_on_the_structures_mesh": -0.98, "parting_Mo1–N6_Å": 2.14, "forming_N6–H38_Å": 2.22, "bonded": "Mo to 4 Mo; N to 1 Mo (×3); H to 3 Mo"}, "top": {"eV_against_the_top_on_the_structures_mesh": 0.0, "parting_Mo1–N6_Å": 2.31, "forming_N6–H38_Å": 1.32, "bonded": "Mo to 4 Mo; N to 1 Mo (×3); H to 1 Mo"}, "after": {"eV_against_the_top_on_the_structures_mesh": -1.63, "parting_Mo1–N6_Å": 4.95, "forming_N6–H38_Å": 1.03, "bonded": "Mo to 4 Mo; N to 1 Mo (×2)"}}, "at_the_top": {"bonds_to_the_slab_Å": {"Mo1–Mo(s)": [2.69, 2.78, 2.87, 3.0], "N6–Mo(s)": [2.52], "N15–Mo(s)": [2.18], "N24–Mo(s)": [2.18], "H38–Mo(s)": [1.97]}, "own_bonds_Å": {"Mo1–N6": 2.31, "C2–N6": 1.48, "N6–C7": 1.48, "Mo1–N15": 2.45, "C11–N15": 1.48, "N15–C16": 1.48, "Mo1–N24": 2.26, "C20–N24": 1.48, "N24–C25": 1.48, "Mo1–N33": 1.99, "C29–N33": 1.44, "Mo1–C34": 2.58, "N33–C34": 1.45, "N6–H38": 1.32}, "bader_charge_e": -0.58, "bader_charges_e": {"Mo1": 1.06, "C2": 0.29, "N6": -1.02, "C7": 0.3, "C11": 0.3, "N15": -1.05, "C16": 0.3, "C20": 0.3, "N24": -1.05, "C25": 0.31, "C29": 0.35, "N33": -1.03, "C34": 0.3}, "work_function_eV": {"the_layer_alone": 4.84, "with_it": 3.52}, "wavenumbers_cm-1": "1100i 68 79 84 103 110 123 141 152 161 168 175 181 203 206 214 221 223 242 252 253 259 263 266 286 292 311 326 361 369 386 409 415 440 472 480 487 537 568 591 862 876 887 889 894 973 974 991 1033 1035 1055 1055 1069 1079 1083 1089 1101 1107 1108 1116 1147 1156 1162 1166 1215 1355 1362 1365 1372 1382 1389 1395 1397 1398 1401 1407 1411 1413 1421 1422 1425 1427 1432 1434 1443 1446 1450 1462 1474 1484 2781 2841 2854 2861 2866 2879 2882 2883 2887 2889 2915 2919 2936 2940 2942 2978 2985 2994 3010 3015 3017 3054 3082 3100", "to_the_nearest_spectators_Å": ["H3–H(l) 2.00", "H30–H(l) 2.05", "H19–H(l) 2.28"], "structure_Å": "Mo1 0.00 0.00 2.26; C2 0.50 3.04 3.23; H3 -0.30 3.45 2.61; H4 1.20 3.86 3.45; H5 0.08 2.67 4.18; N6 1.20 1.96 2.50; C7 2.53 1.83 3.13; H8 2.45 1.32 4.10; H9 3.20 1.27 2.47; H10 2.97 2.83 3.29; C11 -3.20 0.17 2.78; H12 -3.16 0.02 3.88; H13 -3.08 -0.81 2.31; H14 -4.21 0.57 2.55; N15 -2.17 1.13 2.33; C16 -2.48 2.32 3.17; H17 -2.03 3.24 2.79; H18 -2.17 2.16 4.22; H19 -3.57 2.49 3.17; C20 3.02 -1.18 3.21; H21 3.63 -0.40 2.75; H22 2.82 -0.92 4.26; H23 3.62 -2.10 3.19; N24 1.75 -1.41 2.47; C25 1.32 -2.73 2.99; H26 1.16 -2.69 4.08; H27 2.11 -3.48 2.80; H28 0.40 -3.07 2.50; C29 -1.69 -2.45 3.76; H30 -1.90 -2.99 2.84; H31 -2.65 -2.23 4.27; H32 -1.12 -3.13 4.44; N33 -0.94 -1.25 3.49; C34 -0.56 -0.55 4.71; H35 -1.44 -0.21 5.29; H36 0.07 -1.18 5.37; H37 0.04 0.36 4.49; H38 1.50 2.68 1.44; Mo(s) 0.97 1.38 0.05; Mo(s) 1.73 -1.18 0.30; Mo(s) -1.78 1.26 0.19; Mo(s) -0.87 -1.22 0.02; H(l) -1.26 3.03 0.91; H(l) -2.30 -2.20 0.99; H(l) -4.08 2.97 1.00"}}, "notes": ["Some of the clean face's values are from a cell of another width."], "doubts": ["Some of these results are doubtful; see the notes after them."], "notes_on_the_results": {"doubts": ["In rev-vdW-DF2 1 of 4 starts of Mo(N(CH3)2)4* on the clean face didn't stay as they were. The lowest of those became Mo(N(CH3)2)3* + N(CH3)2*, 0.15 eV above the given state, which may be short-lived."]}, "run_times": ["a search for a fragment's layers with the learned potential PET-MAD (142 atoms): 2,122 s on 16 vCPUs (AMD EPYC).", "anneals by molecular dynamics, and relaxations with a learned potential, and not DFT (120 atoms): 104 s on one shared H100.", "relaxations with a learned potential, and not DFT (120 atoms): 1 s on one shared H100.", "rev-vdW-DF2 relaxation of a slab in our DFT code, 4 runs (120 atoms): 72 to 83 s each on 16 vCPUs (AMD EPYC).", "rev-vdW-DF2 single point on a slab in our DFT code, with a search for lower electronic states, 4 runs (120 to 158 atoms): 46 to 942 s each on 16 vCPUs (AMD EPYC).", "a search for a fragment's poses with the learned potential PET-MAD (137 atoms): 849 s on 16 vCPUs (AMD EPYC).", "a search for a step's saddles with the learned potential PET-MAD, 2 runs (138 to 158 atoms): 2,334 to 2,961 s each on 16 vCPUs (AMD EPYC).", "a search for a fragment's poses among spectators with the learned potential PET-MAD (157 atoms): 1,043 s on 16 vCPUs (AMD EPYC).", "rev-vdW-DF2 search for a saddle and its ends in our DFT code, with the learned potential PET-MAD choosing the steps (158 atoms): 2,001 s on 16 vCPUs (AMD EPYC).", "r²SCAN+rVV10 single point on a slab in our DFT code, with a search for lower electronic states, 2 runs (120 to 158 atoms): 276 to 600 s each on 16 vCPUs (AMD EPYC).", "optB88-vdW single point on a slab in our DFT code, with a search for lower electronic states, 2 runs (120 to 158 atoms): 72 to 152 s each on 16 vCPUs (AMD EPYC).", "RPBE single point on a slab in our DFT code, with a search for lower electronic states, 2 runs (120 to 158 atoms): 81 to 132 s each on 16 vCPUs (AMD EPYC).", "rev-vdW-DF2 force constants of an adsorbate by finite differences in our DFT code, 7 runs (158 atoms): 1,230 to 2,175 s each on 16 vCPUs (AMD EPYC)."]}